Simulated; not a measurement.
{"step": "CH3CH(CH3)OH* → CH3C(CH3)OH* + H*", "covered_by": "PF3*, 4 in the cell, or 3.6 a nm²", "face": "Mo(110)", "about": "Part of a network of reactions for the thermal atomic layer deposition of Mo on itself. The slab was cut from the crystal at rev-vdW-DF2's lattice (a = 3.149 Å), and is 6.7 Å thick, with its lowest 50% of atoms held. In rev-vdW-DF2's tests of this slab with Cl, CO and an adatom, a finer k-mesh than the energies' moved an energy of adsorption by up to 0.03 eV (1.5%), a wider cell (where the site was the same) by 0.02 eV (0.8%), and more held layers by 0.02 eV (0.9%), where the percentages are of those energies' mean size. ", "method": "Plane-wave PAW DFT in our DFT code. rev-vdW-DF2 made the structures and vibrations, from starts that learned potentials proposed, and r²SCAN+rVV10, optB88-vdW and RPBE are single points on those structures. optB88-vdW is close kin to rev-vdW-DF2, so their agreement shows little. RPBE has no dispersion, so it binds large fragments too weakly, to the slab and to each other. A star marks what is adsorbed. Energies are electronic, with no zero-point energy unless they say so. PET-MAD ran with D3 dispersion. The slab is Mo64, with its lowest 32 atoms held, in a cell of 1.12 nm² by 25 Å, with a dipole correction. Its k-mesh is 2×2 shifted for structures and 3×3 for energies, which are extrapolated from a Gaussian smearing of 0.2 eV. Each energy had a search for lower electronic states. rev-vdW-DF2's also tested for a magnet, and the other methods have spin only where it found one. In a bond or a structure the slab's atoms are marked (s) and the layer's (l), and z is from the slab's highest atom under the layer alone. Atoms count as bonded within 1.22 times the sum of their covalent radii plus 0.1 Å, and hollows of different stacking aren't told apart. Wavenumbers are with the slab held still, so by the reduced mass the stretch of a bond to one of its atoms is too low, by up to about half where that atom is much the lighter. The layer is held still too, so the stretch of a heavy atom's bond to one of its light atoms can be several times too low. The layer's copies are spectators, and whatever the equation names is added to them. Every structure has that same count, which stay whole on the slab but are arranged anew, and its energy is taken against the layer alone, as its own search arranged it, which needn't be the lowest way. What is added can squeeze the spectators into the rest of a small cell, which can cost more than on a wide face at this coverage. Only a metal atom that is added, bare or in a complex, may bond to spectators, and not if one of its ligands is their like. Any other bond to one counts as another species, and so as another step. Whether such a layer would form, or last at a process's temperature, isn't tested here. Each reactant and product is at its lowest found, in a cell of its own with the whole layer.", "the_layer_alone_in_rev-vdW-DF2": {"copies_by_their_bonds": {"P to 2 Mo": 4}}, "search": "The learned potential PET-MAD began 18 scans and 40 guesses with the bonds half made, tried tops in 112 further arrangements of the spectators, and refined the lowest. DFT tried 3 of its lowest paths, and a lower one may exist. Moves between sites, of the spectators too, are taken to be faster than the step.", "known_errors": ["Against 15 barriers of small molecules on Ru, Rh, Ir and NiAl, derived from measurements (three are those of functionals that match molecular beams, one of them RPBE), the mean absolute error was 0.41 eV (46% of the mean size) in rev-vdW-DF2, 0.50 (55%) in r²SCAN+rVV10, 0.35 (39%) in optB88-vdW and 0.16 (18%) in RPBE. On average rev-vdW-DF2 put the 7 from the gas 0.56 eV (77%) too low, the 5 splittings on the surface 0.29 eV (31%) too low and the 3 recombinations 0.28 eV (22%) too high. In rev-vdW-DF2, 29 differences between them of over 0.2 eV (0.87 on average) were 58% off, and 86% had the right sign. So rev-vdW-DF2 missed our pass mark (0.2 eV and 25%, with differences under 50% off and 85% right in sign). RPBE met it. Trends between faces are barely tested. No measured case had a halogen, a precursor or a large ligand, or was on Mo or a silicide.", "That check is of clean faces. Among spectators only two values were checked, water's binding among O on Ru and CO's barrier to burning among O on Rh (with 0.44 of a layer, against the measured 0.5), and the mean absolute error was 0.18 eV (20% of the mean size) in rev-vdW-DF2, 0.33 (37%) in r²SCAN+rVV10, 0.18 (21%) in optB88-vdW and 0.27 (30%) in RPBE. These are too few for a pass.", "A lower arrangement may exist. A fragment that is no step's reactant has seldom had such a start.", "Of 161 random states and tops on covered faces, a search twice as long from another seed found one lower by over 0.1 eV for 29 (18%), by 1.12 eV at most, and only a higher one for 25. It found one for 1 of the 2 that had none.", "In 14 random cases with no spin in the narrower cells, VASP's r²SCAN+rVV10 gave the saddles' heights over their two ends within 0.008 eV of this program's on average (1.0% of their mean size), and 0.04 eV at worst."], "outcome": "The top is a saddle that was converged on DFT's forces, with a negative curvature along its mode. DFT relaxations from its two sides gave the structures before and after it. Those could stop at 0.05 eV/Å, so either may be a shelf and no true minimum.", "top_above_the_reactants_eV": {"covered": {"rev-vdW-DF2": 0.97, "r²SCAN+rVV10": 0.92, "optB88-vdW": 1.11, "RPBE": 1.37, "range": "0.45 eV, 41% of their mean size (0.19 eV without RPBE)"}, "clean": {"rev-vdW-DF2": 0.88, "r²SCAN+rVV10": 0.92, "optB88-vdW": 0.95, "RPBE": 1.1}}, "top_above_the_free_molecule_eV": {"covered": {"rev-vdW-DF2": -0.41, "r²SCAN+rVV10": -0.55, "optB88-vdW": -0.43, "RPBE": 1.16, "range": "1.71 eV, 268% of their mean size (0.14 eV without RPBE)", "signs": "differ, but only by RPBE's"}, "clean": {"rev-vdW-DF2": -0.15, "r²SCAN+rVV10": -0.27, "optB88-vdW": -0.13, "RPBE": 0.97}}, "rise_of_the_top_from_the_clean_face_eV": {"rev-vdW-DF2": -0.26, "r²SCAN+rVV10": -0.27, "optB88-vdW": -0.3, "RPBE": 0.2, "range": "0.50 eV, 194% of their mean size (0.04 eV without RPBE)", "signs": "differ, but only by RPBE's"}, "rates": {"about": "By transition-state theory, at kT/h over the highest in free energy of the top and the two sides, with no tunnelling, diffusion or count of equivalent paths. Where two fragments meet, a constant is per site, and is to be multiplied by both coverages. The adsorbate's atoms vibrate harmonically on a rigid slab, with imaginary modes and those under 50 cm⁻¹ raised to that, which understates the entropy of what is loosely bound. They leave out the layer's own vibrations and the entropy of its arrangements. The products apart have no energy here, so no rise to them is counted.", "°C": [200, 300, 400], "forward": {"rev-vdW-DF2_zero_point_change_to_the_top_eV": -0.19, "rev-vdW-DF2_prefactor_over_the_top_at_300_°C_per_s": "1.2e+12", "log10_rate_constant_per_s": {"rev-vdW-DF2": [3.7, 5.2, 6.2], "r²SCAN+rVV10": [4.2, 5.6, 6.6], "optB88-vdW": [2.2, 4.0, 5.2], "RPBE": [-0.6, 1.6, 3.2], "range": [4.8, 4.0, 3.4], "range_without_RPBE": [2.0, 1.6, 1.4]}}, "from_the_gas": {"about": "Of an ideal gas that is trapped at every collision, and then either leaves or takes this step, on 15 sites a nm². It assumes a free way to where the path begins, which may be a ready hole in the layer, so the real chance may be orders of magnitude lower.", "collisions_per_site_and_s_at_10_Pa": [10000.0, 9500.0, 8700.0], "log10_chance_per_collision_if_the_way_in_is_free": {"rev-vdW-DF2": [-0.2, -0.8, -1.3], "r²SCAN+rVV10": [0.0, -0.1, -0.5], "optB88-vdW": [-0.1, -0.6, -1.2], "RPBE": [-16.6, -14.6, -13.1], "range": [16.6, 14.5, 12.6], "range_without_RPBE": [0.2, 0.7, 0.8]}}}, "in_rev-vdW-DF2": {"apart": {"CH3CH(CH3)OH*": "O to 2 Mo", "H*": "H to 3 Mo"}, "along_the_path": {"before": {"eV_against_the_top_on_the_structures_mesh": -0.92, "parting_C5–H6_Å": 1.11, "bonded": "O to 2 Mo"}, "top": {"eV_against_the_top_on_the_structures_mesh": 0.0, "parting_C5–H6_Å": 1.54, "bonded": "C to 1 Mo; H to 1 Mo; O to 2 Mo"}, "after": {"eV_against_the_top_on_the_structures_mesh": -0.73, "parting_C5–H6_Å": 2.46, "bonded": "H to 1 Mo; C to 1 Mo; H to 3 Mo; O to 2 Mo"}}, "at_the_top": {"bonds_to_the_slab_Å": {"C5–Mo(s)": [2.52], "H6–Mo(s)": [1.84], "O11–Mo(s)": [2.28, 2.33]}, "own_bonds_Å": {"C1–C5": 1.52, "C5–C7": 1.52, "C5–O11": 1.5}, "bader_charge_e": -0.27, "bader_charges_e": {"C1": 0.02, "C5": 0.18, "C7": 0.01, "O11": -1.13}, "work_function_eV": {"the_layer_alone": 5.43, "with_it": 4.98}, "wavenumbers_cm-1": "1041i 87 151 164 198 258 272 296 340 403 449 525 639 704 752 859 900 964 1049 1077 1141 1254 1316 1359 1374 1408 1436 1443 1633 2773 2897 2925 2994 3041 3048 3220", "to_the_nearest_spectators_Å": ["H12–F(l) 1.69", "H3–F(l) 2.38", "H4–F(l) 2.59"], "structure_Å": "C1 0.00 0.00 2.86; H2 0.33 0.53 3.78; H3 -0.14 -1.06 3.10; H4 0.86 0.10 2.16; C5 -1.29 0.60 2.33; H6 -2.43 0.11 1.42; C7 -2.27 0.78 3.47; H8 -3.21 1.25 3.13; H9 -1.82 1.42 4.25; H10 -2.51 -0.18 3.92; O11 -1.03 1.98 1.79; H12 -1.08 2.68 2.49; Mo(s) -1.36 -0.30 -0.02; Mo(s) -2.32 2.36 -0.05; Mo(s) 0.43 2.25 -0.01; F(l) -1.06 4.18 3.29; F(l) -0.85 -3.21 2.38; F(l) 3.08 0.98 3.16"}}, "doubts": ["The barrier to getting through the layer from the gas has no estimate here, and may be what limits this step."], "run_times": ["a search for a fragment's layers with the learned potential PET-MAD (100 atoms): 1,724 s on 16 vCPUs (AMD EPYC).", "anneals by molecular dynamics, and relaxations with a learned potential, and not DFT (80 atoms): 136 s on one shared H100.", "relaxations with a learned potential, and not DFT (80 atoms): 2 s on one shared H100.", "rev-vdW-DF2 relaxation of a slab in our DFT code, 4 runs (80 atoms): 126 to 213 s each on 16 vCPUs (AMD EPYC).", "rev-vdW-DF2 single point on a slab in our DFT code, with a search for lower electronic states, 4 runs (80 to 92 atoms): 33 to 913 s each on 16 vCPUs (AMD EPYC, Intel Xeon).", "a search for a fragment's poses with the learned potential PET-MAD (76 atoms): 435 s on 16 vCPUs (AMD EPYC).", "a search for a step's saddles with the learned potential PET-MAD, 2 runs (76 to 92 atoms): 716 to 1,782 s each on 16 vCPUs (AMD EPYC, Intel Xeon).", "a search for a fragment's poses among spectators with the learned potential PET-MAD (92 atoms): 564 s on 16 vCPUs (AMD EPYC).", "rev-vdW-DF2 search for a saddle and its ends in our DFT code, with the learned potential PET-MAD choosing the steps (92 atoms): 910 s on 16 vCPUs (AMD EPYC).", "r²SCAN+rVV10 single point on a slab in our DFT code, with a search for lower electronic states, 2 runs (80 to 92 atoms): 171 to 241 s each on 16 vCPUs (AMD EPYC).", "optB88-vdW single point on a slab in our DFT code, with a search for lower electronic states, 2 runs (80 to 92 atoms): 75 to 211 s each on 16 vCPUs (AMD EPYC, Intel Xeon).", "RPBE single point on a slab in our DFT code, with a search for lower electronic states, 2 runs (80 to 92 atoms): 65 to 108 s each on 16 vCPUs (AMD EPYC, Intel Xeon).", "rev-vdW-DF2 force constants of an adsorbate by finite differences in our DFT code, 2 runs (92 atoms): 690 to 808 s each on 16 vCPUs (AMD EPYC, Intel Xeon)."]}